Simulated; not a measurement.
{"formula": "K2NpBr6", "space_group": "P-31m", "property": "magnetic ground state among collinear orders", "method": {"name": "r²SCAN+rVV10", "program": "dft", "known_error": "On compounds of Ce, Yb and the actinides in our tests, it told rightly whether a magnet has a net moment or is an antiferromagnet in 29 of 41, and gave moments to 30 of 43 that have no magnetic order."}, "notes": ["The moments are spins alone, and a site's is that within a sphere whose radius is about 0.4 of its atom's shortest bond.", "The values with spin–orbit coupling rest on a further run, with no atom moved and the spins started along c. All the others leave it out. A small change in an actinide's spin doesn't show that the coupling matters little.", "A partly filled 5f shell has several states in r²SCAN, and a calculation can end in one that is up to 0.1 eV per atom above the lowest, with another gap and another ranking of the magnetic orders.", "The moments on neptunium are the spins alone, without the orbital moment, which opposes the spin and is usually as large or larger. The real moments on neptunium, and their order, may be quite different, or they may vanish.", "r²SCAN puts the filled 5f levels of neptunium too high and the empty ones too low, so the real gap may be much wider than r²SCAN's, as it was by 1.5 to 2 eV in our tests of three dioxides.", "With spin–orbit coupling a gap in r²SCAN+rVV10 is usually too narrow, so it needn't be nearer the real one than the gap without."], "caution": "Some of these results are doubtful; see the notes after them.", "values": {"magnetic_order": "ferromagnetic", "kind_of_order_is_decided_in_this_method": false, "net_moment_μB_per_formula_unit": 3.0, "magnetisation_T": 0.1, "site_moments_μB": {"Np": 2.97}, "with_spin_orbit": {"sizes_of_spin_moments_μB": {"Np": 2.82}, "net_spin_moment_μB_per_formula_unit": 2.88}, "without_it_on_the_same_k_points": {"sizes_of_spin_moments_μB": {"Np": 2.97}, "net_spin_moment_μB_per_formula_unit": 3.0}, "list_of_orders": [{"order": "spins opposed in all of the Np–Np pairs at 6.37 Å and none at 7.93 Å", "energy_meV_per_magnetic_atom": -0.3}, {"order": "spins opposed in all of the Np–Np pairs at 6.37 Å and 2/3 at 7.93 Å", "energy_meV_per_magnetic_atom": -0.2}, {"order": "spins opposed in none of the Np–Np pairs at 6.37 Å and 2/3 at 7.93 Å", "energy_meV_per_magnetic_atom": -0.1}, {"order": "parallel spins", "energy_meV_per_magnetic_atom": 0}]}, "structure": {"cell": {"a": 7.929, "c": 6.37}, "sites": [["K", "2c", "1/3", "2/3", 0], ["Np", "1a", 0, 0, 0], ["Br", "6k", 0.2872, 0, 0.2485]], "relaxed_in": "r²SCAN+rVV10", "starting_structure": "a calculated one, made by putting other elements into a structure from the Materials Project or the Crystallography Open Database and relaxing it with the learned potential PET-OMat"}, "ground_state": {"method": "r²SCAN+rVV10", "program": "dft", "energy_above_hull_meV_per_atom": 50}, "notes_on_the_results": {"notes": ["By their coarse meshes of k-points, the list's energies can be several meV off.", "The lowest orders that were compared lie within 1 meV per magnetic atom of each other, so in this method the crystal would order only below about 10 K, if at all, unless other pairs of spins couple more strongly.", "The crystal lies 50 meV per atom above another structure of this formula, one from Alexandria in space group P2_1/c.", "The magnetic order is undecided, since the lowest states are too close to rank with confidence. One of them has opposed spins and no net moment, and the values are for another.", "No state is clearly lower than this one, of those found from nine collinear starts. The list's distances and energies, per Np, are from rougher runs with fewer k-points, on the structure relaxed from parallel spins. With the full k-points, and relaxed only where that promised a gain, the best other state lies 0.3 meV per Np lower. That is so slight that parallel spins are shown by convention. The gap depends on the order: in r²SCAN+rVV10 and on the same k-points, another state, with opposed spins and no net moment, has a gap that is 0.12 eV wider. The list leaves out the state without moments, which lies at +2520."]}}